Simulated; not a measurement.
{"title": "Surface group's replacement, on GaN(10-10), with one NH₂ on each top Ga and one H on each top N: MeOH replaces a surface NH₂ with OMe, releasing NH₃", "sort": "surface group's replacement", "process": "Steps of this sort occur in a surface's treatment before or during atomic layer deposition. These molecules and this surface are one of many combinations that were calculated for comparison, and need not be a working process.", "equation": "NH₂* + MeOH → OMe* + NH₃", "notation": "A star marks what is bound to the surface.", "surface": "GaN(10-10), with one NH₂ on each top Ga and one H on each top N", "molecules": ["MeOH, methanol", "NH₃, ammonia"], "series": [{"series": "on several surfaces: MeOH replaces a surface NH₂ with OMe, releasing NH₃", "what_changes": "the surface", "here": "GaN(10-10), with one NH₂ on each top Ga and one H on each top N"}, {"series": "on GaN(10-10), with one NH₂ on each top Ga and one H on each top N: HY replaces a surface NH₂ with Y, releasing NH₃", "what_changes": "the molecule HY", "here": "MeOH"}], "method": {"slab": "The slab was cut from the bulk crystal, with 4 bilayers and the same ending on its back. That and the lowest 2 bilayers are held. The best arrangements from annealing with the learned potential PET-MAD-S were at most 0.01 eV lower in DFT. The cell has r²SCAN+rVV10's own lattice constants. For this record DFT relaxed all but the 72 held atoms of the slab's 144 (Ga₄₈N₆₀H₃₆), in a periodic cell of 10.85 by 10.35 Å at 118° (0.99 nm²) that is 30 Å high. Any DFT that went into making the slab beforehand, as for its lattice constants, was done in our DFT code, another plane-wave PAW code.", "dft": "Plane-wave PAW DFT in VASP 6.6.1, with a cutoff of 500 eV, the Γ point alone, Gaussian smearing of 0.01 eV and a dipole correction. Each gas is one molecule in a box, at the same cutoff. The PAW datasets are VASP's C_GW_new, Ga_d, H_GW, N_GW_new and O_GW_new, whose projectors are applied in real space on slabs. Structures were converged on r²SCAN+rVV10's own forces, to 0.03 eV/Å unless a doubt says otherwise, by our optimiser, in which a learned potential only chooses the next point. Each energy is then a single point from a fresh start, with its total moment held at a whole number. Where a closed shell on a slab had orbitals that polarise easily, or a narrow gap, a start with opposed moments was tried too, and a triplet if that won, if the gap was narrow or, in r²SCAN+rVV10, if one atom had filled and empty levels close together. A molecule with a small gap was tried at other total moments. Other methods began from r²SCAN+rVV10's moments, and on a slab kept an open shell's total. The lowest state is given, and that search can miss a lower one. The values in HSE06-D3(BJ), rev-vdW-DF2 and RPBE are such single points on r²SCAN+rVV10's structures, and not those methods' own minima or saddles. RPBE has no dispersion term, so can put a state that dispersion binds, as it does a large adsorbed molecule, far too high. Short launches in RPBE start each run, seed its spins, and print the charges of r²SCAN+rVV10's orbitals, which they then hold still. Their energies and forces, of which VASP can warn, aren't used.", "search": "Paths were searched with the potential PET-MAD (PET-MAD-S 1.6, learned from r²SCAN without spin), with D3(BJ) added. From 2 choices of reacting atoms it relaxed 221 poses with the bonds half made, tried to climb from 13 of them to saddles, and drove the bonds from 20 other starts, and found 18 paths, repeats included. The choices were of these sorts: in place of an NH₂ bonded to one Ga, with the molecule's hydrogen going straight to the NH₂; in place of an NH₂ bonded to one Ga, with the molecule's proton passed on by an NH₂ bonded to one Ga. A second learned potential made 123 further searches for saddles and relaxed 200 poses of the adsorbed gas. The path that is given began as the second potential's proposal. 6 of the lowest paths were then tried in DFT. The record gives one that runs downhill from the gas if there is one, and otherwise the lowest, preferring those without side reactions. Each saddle has a negative curvature in DFT, and was followed down on both sides. A lower path, or another reaction altogether, may exist. Any barrier between the gas and the path's start wasn't searched for in DFT.", "zero_point_terms": "They are harmonic, from the vibrations of 14 atoms at and around the reacting bonds, with all the others held. Each is for r²SCAN+rVV10's own states, and needn't suit a method whose value is between others. DFT's are from central differences of 0.03 Å, which soften the turning of an X–H, so that a free H₂'s or HF's reads up to about 200i cm⁻¹. "}, "known_errors": ["This sort of step hasn't been checked against measurements. Where 17 of our saddles' energies from the gas were set against experiments, mostly for small molecules on silicon and metals, r²SCAN+rVV10 was off by 0.38 eV on average (70% of their mean size), and too low in 16. On the same structures the error was 0.30 eV (55%) in rev-vdW-DF2, 0.28 eV (51%) in RPBE. These checks, and any counts of repeated searches, are from calculations in our DFT code, another code. On our DFT code's structures for 81 cases, VASP's barriers and energies differed from that code's by a mean 0.016 eV in r²SCAN+rVV10 (1.4% of their mean size), by 0.009 eV or less in HSE06-D3(BJ) and RPBE (under 1%), and by 0.031 eV in rev-vdW-DF2 (3%). In the 38 quickest of 64 cases that were repeated whole, r²SCAN+rVV10's values differed by a median 0.013 eV (1%). But three of those searches ended with another path or site, and had values up to fourfold, or 1.5 eV, apart.", "In 97 random steps of this kind, searched with one potential, a second search with twice the tries found a path more than 0.1 eV lower, or one with no barrier, in 16, where barriers averaged 0.9 eV. Three slower ones hadn't ended, and neither search can find a mechanism that wasn't among its routes.", "In our DFT code, a finer k-mesh moved barriers and reaction energies by under 0.01 eV on average (under 1%), and by 0.17 eV at most.", "Energies are electronic ones, extrapolated to no smearing, with no zero-point, thermal or entropy terms and no spin–orbit coupling. They hold for this slab and coverage, and the slab's size wasn't varied for this case."], "reacting_bonds": {"site_and_mechanism": "in place of an NH₂ bonded to one Ga, with the molecule's hydrogen going straight to the NH₂", "bonds_to_form": ["H150–N109", "Ga89–O146"], "bonds_to_break": ["O146–H150"], "bonds_free_to_break_or_stay": ["Ga89–N109"]}, "outcome": "One saddle was found on the path.", "values": [{"quantity": "barrier", "definition": "The energy of the saddle less that of the path's start.", "eV": {"r²SCAN+rVV10": 0.97, "HSE06-D3(BJ)": 1.04, "rev-vdW-DF2": 0.95, "RPBE": 1.2}, "agreement": "The slab's 3 methods with dispersion span 0.09 eV, or 9% of r²SCAN+rVV10's value.", "zero_point_term_to_add_eV": {"r²SCAN+rVV10": 0.02}}, {"quantity": "saddle's energy from the gas", "definition": "The energy of the saddle less that of the reactants apart. It's negative where the saddle lies below the gas's level.", "eV": {"r²SCAN+rVV10": 0.29, "HSE06-D3(BJ)": 0.4, "rev-vdW-DF2": 0.34, "RPBE": 1.09}, "agreement": "The slab's 3 methods with dispersion agree on the sign, and span 0.11 eV, or 38% of r²SCAN+rVV10's value. RPBE, without dispersion, has the same sign as r²SCAN+rVV10.", "zero_point_term_to_add_eV": {"r²SCAN+rVV10": 0.06}}, {"quantity": "reverse barrier", "definition": "The energy of the saddle less that of the path's end.", "eV": {"r²SCAN+rVV10": 1.0, "HSE06-D3(BJ)": 1.04, "rev-vdW-DF2": 0.96, "RPBE": 1.2}, "agreement": "The slab's 3 methods with dispersion span 0.08 eV, or 8% of r²SCAN+rVV10's value.", "zero_point_term_to_add_eV": {"r²SCAN+rVV10": 0.03}}, {"quantity": "adsorption energy", "definition": "The energy of the path's start less that of the reactants apart. It's negative where the gas binds, before it reacts. Only places near the reacting sites were searched.", "eV": {"r²SCAN+rVV10": -0.69, "HSE06-D3(BJ)": -0.65, "rev-vdW-DF2": -0.61, "RPBE": -0.11}, "agreement": "The slab's 3 methods with dispersion agree on the sign, and span 0.08 eV, or 12% of r²SCAN+rVV10's value. RPBE, without dispersion, has the same sign as r²SCAN+rVV10.", "zero_point_term_to_add_eV": {"r²SCAN+rVV10": 0.04}}, {"quantity": "reaction energy", "definition": "The energy of the products apart less that of the reactants apart. It's negative where the step releases energy. The surface after was relaxed from this path's end, and may not be in its lowest form.", "eV": {"r²SCAN+rVV10": -0.47, "HSE06-D3(BJ)": -0.41, "rev-vdW-DF2": -0.44, "RPBE": -0.28}, "agreement": "The slab's 3 methods with dispersion agree on the sign, and span 0.06 eV, or 13% of r²SCAN+rVV10's value. RPBE, without dispersion, has the same sign as r²SCAN+rVV10.", "zero_point_term_to_add_eV": {"r²SCAN+rVV10": -0.04}}, {"quantity": "reaction energy before anything leaves", "definition": "The energy of the path's end less that of the reactants apart.", "eV": {"r²SCAN+rVV10": -0.71, "HSE06-D3(BJ)": -0.64, "rev-vdW-DF2": -0.62, "RPBE": -0.11}, "agreement": "The slab's 3 methods with dispersion agree on the sign, and span 0.09 eV, or 13% of r²SCAN+rVV10's value. RPBE, without dispersion, has the same sign as r²SCAN+rVV10.", "zero_point_term_to_add_eV": {"r²SCAN+rVV10": 0.03}}, {"quantity": "desorption energy of what leaves", "definition": "The energy of the products apart less that of the path's end. It includes the surface's relaxation afterwards, and no barrier to it was searched for.", "eV": {"r²SCAN+rVV10": 0.24, "HSE06-D3(BJ)": 0.23, "rev-vdW-DF2": 0.18, "RPBE": -0.17}, "agreement": "The slab's 3 methods with dispersion agree on the sign, and span 0.06 eV, or 25% of r²SCAN+rVV10's value. RPBE, without dispersion, has the opposite sign to r²SCAN+rVV10.", "zero_point_term_to_add_eV": {"r²SCAN+rVV10": -0.07}}], "rate_constants": {"about": "log₁₀ of rates in s⁻¹ over one saddle at one site, by harmonic transition-state theory. Each takes its method's energies, and r²SCAN+rVV10's quantum vibrations of the atoms that the zero-point terms cover, with those under 50 cm⁻¹ raised to that. The spread is that of the methods with dispersion. It isn't the whole error, since tunnelling, other paths, anharmonic motion and the other atoms' entropy are left out. None is given where a barrier is too low for the theory, or from a molecule that the method binds by under 3kT. They haven't been checked against measurements, and aren't rates of growth or etching.", "tables": [{"of": "From the gas over the saddle. It's for a free site and an ideal gas at 1 Torr, and holds while adsorbed molecules mostly desorb again. None is given where they would mostly fill the site.", "rates": [{"celsius": 100, "log10_per_second": {"r²SCAN+rVV10": -3.9, "HSE06-D3(BJ)": -5.3, "rev-vdW-DF2": -4.6, "RPBE": -14.7}, "spread_in_decades": 1.4}, {"celsius": 200, "log10_per_second": {"r²SCAN+rVV10": -2.9, "HSE06-D3(BJ)": -4.0, "rev-vdW-DF2": -3.4, "RPBE": -11.4}, "spread_in_decades": 1.1}, {"celsius": 300, "log10_per_second": {"r²SCAN+rVV10": -2.2, "HSE06-D3(BJ)": -3.2, "rev-vdW-DF2": -2.6, "RPBE": -9.2}, "spread_in_decades": 1.0}, {"celsius": 400, "log10_per_second": {"r²SCAN+rVV10": -1.7, "HSE06-D3(BJ)": -2.5, "rev-vdW-DF2": -2.1, "RPBE": -7.7}, "spread_in_decades": 0.8}]}, {"of": "From the path's start over the saddle. The molecule can desorb instead, so this doesn't rank gases by how readily they react.", "rates": [{"celsius": 100, "log10_per_second": {"r²SCAN+rVV10": -1.8, "HSE06-D3(BJ)": -2.7, "rev-vdW-DF2": -1.5, "RPBE": null}, "spread_in_decades": 1.2}, {"celsius": 200, "log10_per_second": {"r²SCAN+rVV10": 1.0, "HSE06-D3(BJ)": 0.3, "rev-vdW-DF2": 1.3, "RPBE": null}, "spread_in_decades": 1.0}, {"celsius": 300, "log10_per_second": {"r²SCAN+rVV10": 2.8, "HSE06-D3(BJ)": 2.2, "rev-vdW-DF2": 3.0, "RPBE": null}, "spread_in_decades": 0.8}, {"celsius": 400, "log10_per_second": {"r²SCAN+rVV10": 4.1, "HSE06-D3(BJ)": 3.6, "rev-vdW-DF2": 4.3, "RPBE": null}, "spread_in_decades": 0.7}]}, {"of": "Backwards from the path's end over the saddle. The molecule can desorb instead, so this doesn't rank gases by how readily they react.", "rates": [{"celsius": 100, "log10_per_second": {"r²SCAN+rVV10": -2.5, "HSE06-D3(BJ)": -3.0, "rev-vdW-DF2": -1.9, "RPBE": null}, "spread_in_decades": 1.1}, {"celsius": 200, "log10_per_second": {"r²SCAN+rVV10": 0.3, "HSE06-D3(BJ)": -0.1, "rev-vdW-DF2": null, "RPBE": null}}, {"celsius": 300, "log10_per_second": {"r²SCAN+rVV10": 2.2, "HSE06-D3(BJ)": 1.8, "rev-vdW-DF2": null, "RPBE": null}}, {"celsius": 400, "log10_per_second": {"r²SCAN+rVV10": 3.4, "HSE06-D3(BJ)": null, "rev-vdW-DF2": null, "RPBE": null}}]}]}, "notes": ["A separate search over sites and conformers found no product of this equation alone that lies more than 0.05 eV below this path's.", "HSE06-D3(BJ)'s exact exchange is on VASP's coarser grid (PRECFOCK = Fast). "], "states": {"about": "All of these are r²SCAN+rVV10's, unless a key names another method. An atom's number is its place in the cell, and a bonded neighbour is any atom within about 1.3 times the sum of the covalent radii, which at a saddle can be a mere contact. Energies count from the surface before the step, with any arriving gas far away. An imaginary wavenumber is from DFT's curvature along a direction that the optimiser's model gave, so its size is roughly a lower limit. Stiff vibrations are the harmonic ones above 1300 cm⁻¹, of the atoms around the reacting bonds alone. A slab's gap and edges are those of the whole thin slab at its k-points, surface states and underside included, so they aren't the material's own. Where a molecule has no bound empty level, its LUMO is a state of its box. The dipole is the whole cell's, and is positive where its positive end is on top. Bader's charges are from VASP's smooth valence density, in basins that critic2 found, and in tests lay up to 0.23 e from those of our DFT code (about 6% of Si's, and 10% of H's). ", "in_order": [{"state": "the surface before the step", "is": "a minimum", "lengths_Å": {"Ga89–N109": 1.89}, "stiff_vibrations_per_cm": [1573, 3329, 3402, 3514], "bonded_neighbours_Å": {"Ga89": "N109 1.89, N83 1.95, N80 1.96, N95 1.96", "N109": "H110 1.02, H111 1.02, Ga89 1.89"}, "bader_charges_e": {"Ga89": 1.64, "N109": -1.42}, "gap_eV": {"r²SCAN+rVV10": 2.56, "HSE06-D3(BJ)": 3.57}, "band_edges_from_the_vacuum_eV": {"r²SCAN+rVV10": {"highest_filled": -5.08, "lowest_empty": -2.52}, "HSE06-D3(BJ)": {"highest_filled": -5.72, "lowest_empty": -2.15}}, "dipole_e_Å": 0.31}, {"state": "the arriving gas", "is": "a molecule of CH₄O", "lengths_Å": {"O146–H150": 0.96}, "stiff_vibrations_per_cm": [1370, 1464, 1486, 1502, 2982, 3036, 3113, 3803], "bonded_neighbours_Å": {"O146": "H150 0.96, C145 1.42", "H150": "O146 0.96"}, "bader_charges_e": {"O146": -1.17, "H150": 0.61}, "homo_lumo_gap_eV": {"r²SCAN+rVV10": 6.37, "HSE06-D3(BJ)": 7.05}}, {"state": "the path's start", "is": "a minimum", "energy_eV": -0.69, "lengths_Å": {"H150–N109": 1.66, "Ga89–O146": 3.97, "O146–H150": 1.02, "Ga89–N109": 1.91}, "bonded_neighbours_Å": {"Ga89": "N109 1.91, N83 1.95, N80 1.95, N95 1.96", "N109": "H110 1.02, H111 1.02, Ga89 1.91", "O146": "H150 1.02, C145 1.42", "H150": "O146 1.02"}, "bader_charges_e": {"Ga89": 1.64, "N109": -1.41, "O146": -1.24, "H150": 0.64, "sum over the atoms from the gas": -0.07}, "gap_eV": {"r²SCAN+rVV10": 2.56, "HSE06-D3(BJ)": 3.58}, "dipole_e_Å": 0.36}, {"state": "the saddle", "is": "a saddle", "energy_eV": 0.29, "lengths_Å": {"H150–N109": 1.02, "Ga89–O146": 2.5, "O146–H150": 2.02, "Ga89–N109": 2.07}, "angles_deg": {"O146–H150–N109": 108, "Ga89–N109–H150": 104, "H150–O146–Ga89": 67, "N109–Ga89–O146": 67}, "bonded_neighbours_Å": {"Ga89": "N83 1.96, N80 1.97, N95 1.99, N109 2.07", "N109": "H150 1.02, H110 1.02, H111 1.05, Ga89 2.07", "O146": "C145 1.40", "H150": "N109 1.02"}, "bader_charges_e": {"Ga89": 1.69, "N109": -1.36, "O146": -1.24, "H150": 0.49}, "gap_eV": {"r²SCAN+rVV10": 2.55, "HSE06-D3(BJ)": 3.55}, "dipole_e_Å": 0.38}, {"state": "the path's end", "is": "a minimum", "energy_eV": -0.71, "lengths_Å": {"H150–N109": 1.02, "Ga89–O146": 1.85, "O146–H150": 3.78, "Ga89–N109": 4.46}, "bonded_neighbours_Å": {"Ga89": "O146 1.85, N83 1.94, N95 1.95, N80 1.95", "N109": "H111 1.02, H150 1.02, H110 1.03", "O146": "C145 1.41, Ga89 1.85", "H150": "N109 1.02"}, "bader_charges_e": {"Ga89": 1.7, "N109": -1.31, "O146": -1.22, "H150": 0.42}, "gap_eV": {"r²SCAN+rVV10": 2.56, "HSE06-D3(BJ)": 3.58}, "dipole_e_Å": 0.38}, {"state": "the surface after the step", "is": "a minimum", "lengths_Å": {"Ga89–O146": 1.85}, "stiff_vibrations_per_cm": [1464, 1485, 1488, 2929, 2972, 3031, 3319], "bonded_neighbours_Å": {"Ga89": "O146 1.85, N83 1.93, N80 1.94, N95 1.94", "O146": "C145 1.41, Ga89 1.85"}, "bader_charges_e": {"Ga89": 1.7, "O146": -1.22}, "gap_eV": {"r²SCAN+rVV10": 2.56, "HSE06-D3(BJ)": 3.58}, "band_edges_from_the_vacuum_eV": {"r²SCAN+rVV10": {"highest_filled": -5.13, "lowest_empty": -2.57}, "HSE06-D3(BJ)": {"highest_filled": -5.77, "lowest_empty": -2.19}}, "dipole_e_Å": 0.28}, {"state": "the leaving gas", "is": "a molecule of NH₃", "lengths_Å": {"H150–N109": 1.01}, "stiff_vibrations_per_cm": [1661, 1663, 3447, 3569, 3569], "bonded_neighbours_Å": {"N109": "H150 1.01, H110 1.01, H111 1.01", "H150": "N109 1.01"}, "bader_charges_e": {"N109": -1.23, "H150": 0.41}, "homo_lumo_gap_eV": {"r²SCAN+rVV10": 6.21, "HSE06-D3(BJ)": 6.75}}]}, "structures": {"about": "Positions in Å of the reacting groups and the atoms that hold them, with the vacuum along +z. The slab is periodic in its plane, so two bonded atoms may be printed a cell apart. The minima and saddles are r²SCAN+rVV10's.", "the path's start": "N80 9.91 1.71 16.66; N83 7.11 0.20 16.65; Ga89 8.22 1.49 17.60; N95 7.30 3.21 17.50; N109 8.44 0.90 19.41; H110 8.38 1.68 20.05; H111 7.67 0.27 19.64; C145 10.89 -0.41 21.50; O146 10.74 -0.30 20.10; H147 11.01 0.58 21.98; H148 10.04 -0.92 21.97; H149 11.80 -0.99 21.70; H150 9.84 0.16 19.90", "the saddle": "N80 9.87 1.69 16.72; N83 7.13 0.20 16.73; Ga89 8.19 1.51 17.74; N95 7.30 3.25 17.39; N109 7.52 1.76 19.68; H110 7.04 2.63 19.90; H111 6.87 0.95 19.84; C145 9.11 -0.71 20.42; O146 9.48 0.18 19.41; H147 8.27 -0.36 21.04; H148 8.80 -1.70 20.02; H149 9.95 -0.90 21.11; H150 8.35 1.63 20.24", "the path's end": "N80 9.92 1.72 16.62; N83 7.12 0.21 16.64; Ga89 8.23 1.49 17.57; N95 7.30 3.20 17.53; N109 5.21 2.28 20.75; H110 4.45 2.91 20.48; H111 4.98 1.89 21.66; C145 8.39 1.40 20.45; O146 8.73 0.82 19.21; H147 8.25 2.49 20.39; H148 7.47 0.96 20.86; H149 9.19 1.21 21.18; H150 6.03 2.87 20.89"}, "run_times": ["search for the step's paths with the learned potential PET-MAD and D3(BJ) (150 atoms): 11,240 s on 16 vCPUs (AMD EPYC).", "first guesses at the step's saddles with the learned potential PET-MAD and D3(BJ) (150 atoms): 474 s on 16 vCPUs (AMD EPYC).", "searches for saddles and their ends with a learned potential, and not DFT, 3 runs (150 atoms): 4 to 291 s each on one shared H100.", "turning groups about their bonds, with no energies: 3 s on 4 vCPUs (AMD EPYC).", "relaxations with a learned potential, and not DFT, 2 runs (146 to 150 atoms): 29 to 34 s each on one shared H100.", "checks of the proposed structures with the learned potential PET-MAD and D3(BJ), 2 runs (150 atoms): 30 to 191 s each on 8 vCPUs (AMD EPYC, Intel Xeon).", "r²SCAN+rVV10 relaxation in VASP, with the learned potential PET-MAD choosing the steps, 11 runs (144 to 150 atoms): 596 to 2,130 s each on 32 vCPUs (AMD EPYC, Intel Xeon).", "r²SCAN+rVV10 single point in VASP, after a rough start in RPBE, 14 runs (144 to 150 atoms): 429 to 671 s each on 32 vCPUs (AMD EPYC, Intel Xeon).", "r²SCAN+rVV10 relaxation of a molecule in VASP, with the learned potential PET-MAD choosing the steps, 2 runs (4 to 6 atoms): 82 to 160 s each on 8 vCPUs (AMD EPYC, Intel Xeon).", "r²SCAN+rVV10 single point of a molecule in VASP, after a rough start in RPBE, 2 runs (4 to 6 atoms): 90 to 119 s each on 8 vCPUs (AMD EPYC, Intel Xeon).", "r²SCAN+rVV10 search for saddles and their ends in VASP, with the learned potential PET-MAD choosing the steps (150 atoms): 13,264 s on 32 vCPUs (AMD EPYC).", "search for the lowest product with the learned potential PET-MAD and D3(BJ) (150 atoms): 502 s on 16 vCPUs (AMD EPYC).", "rev-vdW-DF2 single point of a molecule in VASP, after a rough start in RPBE, 2 runs (4 to 6 atoms): 34 to 44 s each on 8 vCPUs (AMD EPYC, Intel Xeon).", "RPBE single point of a molecule in VASP, after a rough start in RPBE, 2 runs (4 to 6 atoms): 22 to 26 s each on 8 vCPUs (AMD EPYC).", "HSE06-D3(BJ) single point of a molecule in VASP, after a rough start in RPBE, 2 runs (4 to 6 atoms): 29 to 36 s each on 8 vCPUs (AMD EPYC, Intel Xeon).", "rev-vdW-DF2 single point in VASP, after a rough start in RPBE, 5 runs (144 to 150 atoms): 375 to 540 s each on 16 vCPUs (Intel Xeon).", "RPBE single point in VASP, after a rough start in RPBE, 5 runs (144 to 150 atoms): 287 to 362 s each on 16 vCPUs (AMD EPYC, Intel Xeon).", "HSE06-D3(BJ) single point in VASP, after a rough start in RPBE, 5 runs (144 to 150 atoms): 651 to 1,429 s each on 32 vCPUs (AMD EPYC, Intel Xeon).", "r²SCAN+rVV10 force constants by finite differences in VASP, 5 runs (144 to 150 atoms): 6,596 to 10,931 s each on 32 vCPUs (AMD EPYC, Intel Xeon).", "r²SCAN+rVV10 force constants by finite differences in VASP, 2 runs (4 to 6 atoms): 612 to 867 s each on 8 vCPUs (AMD EPYC)."]}